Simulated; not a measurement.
{"formula": "TlSr3NiO6", "space_group": "C2/c", "property": "magnetic ground state among collinear orders", "method": {"name": "r²SCAN+U (U = 2.4 eV on Ni)", "program": "dft", "known_error": "On oxides and halides with a U in our tests, it told rightly whether a magnet has a net moment or is an antiferromagnet in 158 of 184, missed measured ordered moments by 0.3 μB on average, and gave an order to 10 of 11 that really have none. Its competing phases and elements may have used any of our builds. Put on one zero, their energies agreed within 0.13 meV per atom in nine of ten, but about one magnetic run in fifty ended in another state."}, "notes": ["The moments are spins alone, and a site's is that within a sphere whose radius is about 0.4 of its atom's shortest bond.", "A label such as O1 counts that element's sites, in the structure's order.", "The values with spin–orbit coupling rest on a further run, with no atom moved and the spins started along c. All the others leave it out.", "In our tests on oxides, the gap in r²SCAN with a U missed measured ones by 0.5 eV on average, and was about as often too wide as too narrow."], "caution": "Some of these results are doubtful; see the notes after them.", "structure": {"cell": {"a": 9.212, "b": 9.59, "c": 6.923, "beta": 90.88}, "sites": [["Tl", "4e", 0, 0.7441, 0.25], ["Sr", "4e", 0, 0.1185, 0.25], ["Sr", "8f", 0.185, 0.4332, 0.3799], ["Ni", "4c", 0.25, 0.25, 0], ["O", "8f", 0.073, 0.348, 0.0546], ["O", "8f", 0.1315, 0.0901, 0.9203], ["O", "8f", 0.2271, 0.3224, 0.7059]], "relaxed_in": "r²SCAN+U (U = 2.4 eV on Ni)", "starting_structure": "a guess, made by putting other elements into another crystal's structure, and relaxing or resizing it with learned potentials"}, "values": {"magnetic_order": "ferromagnetic", "kind_of_order_is_decided_in_this_method": false, "net_moment_μB_per_formula_unit": 1.0, "magnetisation_T": 0.076, "site_moments_μB": {"Ni": 1.0, "O1": -0.06, "O2": -0.04, "O3": 0.09}, "with_spin_orbit": {"sizes_of_spin_moments_μB": {"Ni": 0.99}, "net_spin_moment_μB_per_formula_unit": 1.0}, "without_it_on_the_same_k_points": {"sizes_of_spin_moments_μB": {"Ni": 1.0}, "net_spin_moment_μB_per_formula_unit": 1.0}, "list_of_orders": [{"order": "parallel spins", "energy_meV_per_magnetic_atom": 0}, {"order": "spins opposed in half of the Ni–Ni pairs at 5.72 Å, half at 5.80 Å, half at 5.91 Å and none at 6.65 Å", "energy_meV_per_magnetic_atom": 0.2}, {"order": "spins opposed in none of the Ni–Ni pairs at 5.72 Å, all at 5.80 Å, half at 5.91 Å and half at 6.65 Å", "energy_meV_per_magnetic_atom": 0.5}, {"order": "spins opposed in all of the Ni–Ni pairs at 5.72 Å, none at 5.80 Å, half at 5.91 Å and half at 6.65 Å", "energy_meV_per_magnetic_atom": 0.6}]}, "ground_state": {"method": "r²SCAN+U", "program": "dft", "energy_above_hull_meV_per_atom": 0}, "notes_on_the_results": {"notes": ["By their coarse meshes of k-points, the list's energies can be several meV off.", "The lowest orders that were compared lie within 1 meV per magnetic atom of each other, so in this method the crystal would order only below about 10 K, if at all, unless other pairs of spins couple more strongly.", "The magnetic order is undecided, since the lowest states are too close to rank with confidence. One of them has opposed spins and no net moment, and the values are for another.", "This is the lowest state found from nine collinear starts. The list's distances and energies, per Ni, are from rougher runs with fewer k-points, on the structure relaxed from parallel spins. With the full k-points, and relaxed only where that promised a gain, the best other state lies 0.2 meV per Ni higher. The gap depends on the order: in r²SCAN+U and on the same k-points, another state, with opposed spins and no net moment, has a gap that is 0.08 eV wider. In the rougher runs, an opposed order at +0.9 meV per Ni has a gap in r²SCAN+U that is 0.25 eV wider than parallel spins'. The list leaves out further states, from +0.8 up.", "The electrons with a U may settle in several states, and this is the lowest that a search found in this cell. A run that starts from free atoms' orbitals, with high parallel spins, ends instead in another insulating state with moments of 2.0 μB. That lies 64 meV per atom above the lowest state that a search of the orbitals finds, with both on a starting guess that a learned potential had relaxed and DFT hadn't."]}}